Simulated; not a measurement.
{"formula": "BaYAgSe3", "space_group": "Cmcm", "property": "band gap", "method": {"name": "HSE06, without phonons or spin–orbit coupling, but for the values that name the coupling", "program": "dft", "known_error": "In our tests on 80 compounds of Cu or Ag, HSE06 missed the measured gap by 0.35 eV on average, and was usually too narrow."}, "notes": ["Coordinates of k are in the reciprocal axes of the conventional cell."], "values": {"band_gap_eV": 2.07, "gap_type": "indirect", "valence_top_at": "Γ", "conduction_bottom_at": "zone-boundary point k = (0, 1, 0)", "least_direct_gap_eV": 2.38, "least_direct_gap_at": "zone-boundary point k = (0, 1, 0)", "band_gap_with_spin_orbit_eV": 1.99}, "structure": {"cell": {"a": 4.252, "b": 14.1, "c": 10.679}, "sites": [["Ag", "4c", 0, 0.4683, 0.25], ["Ba", "4c", 0, 0.7504, 0.25], ["Y", "4a", 0, 0, 0], ["Se", "4c", 0, 0.0787, 0.25], ["Se", "8f", 0, 0.3629, 0.0494]], "relaxed_in": "r²SCAN+rVV10", "starting_structure": "a measured one from the Crystallography Open Database"}, "ground_state": {"method": "r²SCAN+rVV10", "program": "dft", "energy_above_hull_meV_per_atom": 0, "band_gap_eV": 1.61, "magnetic_order": "none"}, "notes_on_the_results": {"notes": ["The gap with spin–orbit coupling is HSE06's, less the 0.08 eV that the coupling takes from the gap in r²SCAN on this structure."]}, "run_times": {"this_property": ["HSE06 single point (12 atoms, 48 k-points): 2.2 min on 16 vCPUs (Intel Xeon).", "r²SCAN single point, 2 runs (12 atoms): 9 s (48 k-points) and 21 s (144 k-points) on 4 vCPUs (AMD EPYC).", "r²SCAN single point with band energies (12 atoms, 48 k-points, bands at 52 k-points): 6 s on 16 vCPUs (AMD EPYC).", "r²SCAN single point with band energies (12 atoms, 48 k-points, bands at 8 k-points): 14 s on 4 vCPUs (AMD EPYC).", "r²SCAN+SOC single point with band energies (12 atoms, 48 k-points, with a search for the band edges): 3.5 min on 16 vCPUs (AMD EPYC).", "Together these used 95 vCPU-minutes.", "Of these, the runs added for a study of the band edges with spin–orbit coupling used 60 vCPU-minutes."]}}